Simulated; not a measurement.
{"formula": "C12H10Cl2HgN2O4", "space_group": "P-1", "property": "band gap under pressure", "method": {"name": "r²SCAN+rVV10, from cells of slightly less and more volume with the shape and atoms relaxed, at 0 K", "program": "dft", "known_error": "In our tests of r²SCAN on nine mostly stiff crystals without moments, the gap's dE/d ln V was on average 1.0 eV from the measured one and its dE/dP 7 meV per GPa, though a soft crystal's error per GPa can be many times that."}, "notes": ["Its molecules, chains or layers are only weakly bound to one another, so the modulus, and any slope per GPa, is rough.", "The slopes leave out spin–orbit coupling, which can change them.", "The remaining notes are on the crystal's structure and ground state.", "The gap in r²SCAN+rVV10 is typically 20 to 30% too narrow, by our tests."], "structure": {"cell": {"a": 3.726, "b": 6.483, "c": 14.311, "alpha": 98.81, "beta": 96.02, "gamma": 96.58}, "sites": [["N", "2i", 0.063, 0.22, 0.1547], ["H", "2i", 0.0647, 0.5219, 0.4089], ["H", "2i", 0.1355, 0.5282, 0.8958], ["H", "2i", 0.1411, 0.3217, 0.7345], ["H", "2i", 0.2606, -0.0189, 0.2154], ["H", "2i", 0.388, 0.1484, 0.536], ["Hg", "1a", 0, 0, 0], ["C", "2i", 0.0641, 0.4381, 0.3373], ["C", "2i", 0.0455, 0.5891, 0.8322], ["C", "2i", 0.0484, 0.475, 0.7417], ["C", "2i", 0.1728, 0.1354, 0.2299], ["C", "2i", 0.1786, 0.2391, 0.3228], ["C", "2i", 0.3113, 0.1338, 0.4012], ["O", "2i", 0.2777, 0.2293, 0.4871], ["O", "2i", 0.4463, 0.9683, 0.386], ["Cl", "2i", 0.4667, 0.7672, 0.0681]], "relaxed_in": "r²SCAN+rVV10", "starting_structure": "a measured one from the Crystallography Open Database"}, "values": {"gap_slope_with_pressure_meV_per_GPa": -159, "gap_slope_with_log_volume_eV": 2.34, "least_direct_gap_slope_with_log_volume_eV": 2.59, "hydrostatic_bulk_modulus_GPa": 14.7}, "ground_state": {"method": "r²SCAN+rVV10", "program": "dft", "energy_above_hull_meV_per_atom": 214, "band_gap_eV": 2.43, "band_gap_with_spin_orbit_eV": 2.39, "magnetic_order": "none"}, "notes_on_the_results": {"notes": ["With 2% less and more volume (steps of 0.02 in ln V), and the shape and atoms relaxed, the pressure changes by +0.32 and −0.27 GPa, which is a bulk modulus of 14.7 GPa. Each 1% of volume changes a by 0.32%, b by 0.49% and c by 0.09%, and the angles too.", "The r²SCAN+rVV10 gap changes by −48 meV when squeezed and by +45 meV when stretched, so dE/d ln V is 2.34 eV and dE/dP is −158.6 meV per GPa.", "The least direct gap changes by −54 meV when squeezed and by +49 meV when stretched, so its dE/d ln V is 2.59 eV and its dE/dP is −175.9 meV per GPa.", "The remaining notes are on the crystal's structure and ground state.", "Its volume ends 7% smaller than in the measured structure from which it began. The calculation leaves out thermal and zero-point expansion."]}, "run_times": {"this_property": ["r²SCAN+rVV10 relaxation in a fixed cell, 11 runs (31 atoms, 140 k-points): from 17 s (1 step) to 53 s (7 steps) on 16 vCPUs, summing to 6.5 min.", "r²SCAN+rVV10 single point with band energies, 3 runs (31 atoms, 30 k-points, bands at 63 k-points): 10 s each on 16 vCPUs (AMD EPYC), summing to 30 s.", "Together these used 1.9 vCPU-hours."]}}